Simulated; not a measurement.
{"material": "amorphous SiO₂/largely crystalline HfO₂ with an oxide layer of 50% Ge and 50% Tl", "family": "dipole layers between amorphous silica and largely crystalline hafnia", "design": {"dopant": "Tl", "codopant": "Ge", "share": 50}, "added_cations_1e14_per_cm2": {"Ge": 3.63, "Tl": 3.63}, "method": "Learned potentials made this structure. NEP89 quenched the two films, and PET-MAD relaxed them, and then, with every mass set to 25 u, melted the middle of the stack at 5000 K, held it at 3200 K for 4.5 ps, cooled it to 1400 K in 9 ps and then to 100 K, and relaxed it. r²SCAN at 500 eV (PAW, Γ point, dipole correction) then relaxed it for up to 12 steps, towards 0.12 eV/Å. Atoms tagged 0 stayed where the potentials put them, and those tagged 2 moved as one body. The undoped stacks' and crystalline oxides' values were calculated beforehand in the DFT code, with the same PAW files. A threshold shift is the vacuum step of a blank, which is the same stack with a layer of HfO₂, less this stack's.", "check_against_measurements": "This method missed its check: for six elements, differences between mean shifts were 0.32 V off, where 0.25 was allowed and predicting no change gives 0.44. That supports a large change's direction, and not its size. The other quantities are unchecked. No measured shift was compared for Ge. No measured shift was compared for Tl.", "limits": "There is no silicon channel, gate metal or fixed charge, and the layer was put at the interface by hand. The potentials have no explicit long-range electrostatics. PET-MAD's energies favour large dipoles more than r²SCAN's do, so it probably exaggerates differences between layers. The slab's free faces can set its gap. The melt's height is fixed by an assumed volume for each oxide, which the added thickness mostly repeats.", "note": "This is one small glass. Its step scatters from glass to glass by 0.6 to 1.2 V, depending on the layer, so only the mean of many is a prediction. A state's shares are as the DFT code divides it among the atoms, and another division would give other shares.", "zero_of_the_shifts": "The blank only adds HfO₂ to HfO₂, which should shift nothing, yet its vacuum step lies 0.26 ± 0.05 V from that of the stack with no layer, for an unknown cause. So the zero of these shifts is unsure by about that much, and those from the blank were mostly more negative than the measured ones.", "threshold_shift_of_all_cells_V": {"mean": -0.809, "standard_error": 0.084, "cells": 128, "mean_from_the_stack_with_no_layer": -0.544}, "r2SCAN": {"vacuum_step_hafnia_less_silica_eV": -2.293, "slab_gap_eV": 3.766, "highest_filled_state_shares": {"Si": 0.04, "O": 0.93, "Hf": 0.0, "Ge": 0.0, "Tl": 0.03}, "lowest_empty_state_shares": {"Si": 0.0, "O": 0.41, "Hf": 0.52, "Ge": 0.02, "Tl": 0.05}, "threshold_shift_V": 0.785, "largest_force_left_eV_per_angstrom": 0.085, "dopants": {"Ge": {"effective_coordination_number": 3.96, "oxygen_bond_angstrom": 1.755, "share_of_its_oxygens_on_Si": 0.33, "share_of_its_oxygens_on_Hf": 0.6}, "Tl": {"effective_coordination_number": 5.15, "oxygen_bond_angstrom": 2.869, "share_of_its_oxygens_on_Si": 0.6, "share_of_its_oxygens_on_Hf": 0.4}}, "Si_O_Si_bridges": 46, "oxygens_on_one_Si": 6, "O_O_bonds": 0}, "structure_from_the_learned_potentials": {"cell_angstrom": [10.5, 10.5, 29.0], "elements": "Si O O O O O O Si O Si O O Si O Si Si O O O O O O O Si O Si Si Si O Si O O Si O Si O O O Si Si O O O O O O Si Si O O O O O O Si Si O O O O O Si Si O O O O Si O Si O Si O Hf Hf O Hf Hf Hf O O Hf Hf O O Hf Hf O Hf O O O O O O O Hf O Hf Hf O O O Hf O O O O O O Hf O O Hf O O O Hf O O O Hf O O O Hf O Hf O O O O O O O Hf Hf O Hf Hf O O O O Ge Ge O O O Tl Tl O O Ge O Ge Tl O O Tl O O", "tags": "000101010101000101100110101010011100000101101001111000110010110010111110122221212221221211212122211112212211221111111222222112211121212112212111111111111111111111", "positions_angstrom": [[4.192, 7.309, 6.134], [10.113, 2.678, 6.81], [5.676, 0.878, 5.012], [4.384, 4.499, 12.106], [7.445, 2.252, 6.517], [3.355, 7.29, 11.528], [2.158, 2.069, 6.288], [3.883, 8.761, 11.055], [2.629, 6.923, 5.906], [0.091, 3.76, 11.573], [1.363, 6.406, 8.234], [2.683, 5.17, 10.344], [7.486, 5.762, 8.468], [6.693, 7.176, 8.355], [5.198, 10.013, 5.831], [8.569, 0.263, 9.612], [8.448, 8.192, 6.267], [7.665, 5.678, 10.122], [7.772, 3.834, 16.754], [10.499, 6.681, 5.867], [5.989, 3.708, 5.144], [1.179, 1.403, 10.59], [1.169, 0.876, 12.892], [3.377, 1.341, 7.084], [9.36, 10.333, 12.658], [1.363, 6.176, 6.607], [10.426, 0.832, 11.655], [5.959, 2.256, 5.894], [4.473, 9.683, 12.243], [1.162, 3.162, 6.97], [6.44, 9.789, 6.852], [7.774, 5.832, 12.808], [1.518, 4.926, 9.282], [9.941, 10.397, 10.352], [8.837, 1.728, 7.114], [5.156, 6.067, 5.774], [8.263, 9.516, 8.67], [6.666, 4.734, 7.514], [5.213, 7.354, 8.972], [8.852, 5.039, 13.679], [4.788, 8.552, 5.228], [3.442, 1.543, 11.261], [4.835, 5.925, 9.596], [4.737, 2.256, 6.994], [7.47, 0.184, 10.817], [1.644, 3.34, 8.526], [6.424, 5.077, 5.92], [5.421, 0.154, 13.137], [5.712, 1.721, 12.737], [9.245, 6.013, 14.915], [1.579, 3.444, 12.152], [8.926, 6.031, 7.785], [8.643, 1.626, 8.722], [3.774, 10.405, 6.5], [2.282, 1.999, 12.354], [7.257, 6.582, 11.457], [4.245, 7.67, 7.731], [7.83, 5.786, 5.419], [5.068, 8.616, 9.958], [1.404, 4.589, 6.283], [7.944, 8.1, 11.566], [7.972, 9.685, 12.019], [8.938, 6.659, 6.274], [8.978, 0.225, 6.502], [5.705, 4.49, 18.266], [2.813, 1.052, 8.581], [0.16, 4.596, 10.18], [2.564, 0.739, 10.111], [2.674, 9.643, 10.41], [4.109, 5.814, 11.075], [5.679, 6.636, 11.758], [8.029, 9.513, 7.06], [5.944, 9.964, 18.382], [9.49, 1.585, 23.562], [4.242, 9.418, 22.46], [0.743, 7.98, 23.985], [5.99, 1.583, 23.562], [0.715, 3.421, 18.248], [9.49, 6.834, 23.56], [4.359, 9.641, 20.361], [2.492, 8.302, 22.168], [7.739, 9.421, 22.464], [2.491, 6.831, 23.558], [4.0, 6.746, 19.5], [0.737, 5.539, 23.927], [0.741, 4.168, 22.459], [7.763, 8.718, 18.113], [7.736, 5.541, 23.934], [2.629, 0.288, 19.953], [0.66, 7.534, 16.337], [7.742, 2.734, 23.988], [1.834, 1.605, 18.626], [5.991, 3.054, 22.172], [2.646, 9.348, 18.553], [7.742, 7.983, 23.988], [4.24, 7.98, 23.986], [7.739, 4.171, 22.462], [4.212, 4.343, 20.341], [5.617, 0.082, 16.347], [6.025, 0.691, 19.954], [7.796, 9.7, 20.172], [2.491, 3.051, 22.167], [4.238, 2.73, 23.986], [4.517, 8.45, 18.563], [7.736, 0.292, 23.936], [9.479, 0.332, 21.977], [1.184, 7.102, 19.134], [8.286, 3.59, 14.126], [0.743, 2.73, 23.986], [2.486, 0.327, 21.976], [2.308, 5.64, 19.823], [6.37, 7.421, 18.913], [7.53, 4.538, 20.18], [4.273, 3.122, 18.565], [2.647, 4.334, 18.203], [4.535, 8.754, 16.644], [0.713, 10.066, 20.294], [0.741, 9.418, 22.46], [9.489, 8.306, 22.173], [5.986, 0.331, 21.976], [0.737, 0.289, 23.929], [4.24, 4.169, 22.459], [2.487, 5.577, 21.975], [4.187, 1.678, 19.996], [6.09, 2.014, 18.307], [5.991, 6.832, 23.561], [5.985, 5.58, 21.974], [5.834, 5.692, 19.841], [5.54, 3.891, 14.611], [4.717, 10.475, 14.577], [4.241, 0.289, 23.932], [7.299, 9.414, 16.34], [5.992, 8.305, 22.173], [1.262, 2.604, 16.332], [9.478, 5.581, 21.975], [7.651, 3.246, 18.66], [9.376, 0.533, 19.882], [9.49, 3.056, 22.173], [2.491, 1.582, 23.559], [0.827, 8.679, 17.969], [4.24, 5.538, 23.931], [9.578, 9.75, 18.257], [8.795, 7.128, 17.589], [0.894, 4.183, 20.183], [7.044, 3.211, 15.311], [9.878, 6.33, 16.504], [9.724, 2.372, 11.674], [6.86, 9.866, 13.205], [3.909, 1.481, 16.984], [5.792, 7.343, 14.398], [2.261, 8.976, 14.324], [3.246, 2.424, 13.663], [1.425, 10.195, 16.435], [4.791, 3.168, 13.167], [7.719, 1.753, 20.211], [2.165, 1.204, 16.827], [9.353, 0.602, 15.175], [6.82, 1.515, 15.544], [9.569, 2.267, 18.658], [1.937, 4.528, 14.706], [10.414, 4.879, 17.256], [10.13, 4.798, 12.746]]}, "structure_after_r2SCAN": {"cell_angstrom": [10.5, 10.5, 29.0], "elements": "Si O O O O O O Si O Si O O Si O Si Si O O O O O O O Si O Si Si Si O Si O O Si O Si O O O Si Si O O O O O O Si Si O O O O O O Si Si O O O O O Si Si O O O O Si O Si O Si O Hf Hf O Hf Hf Hf O O Hf Hf O O Hf Hf O Hf O O O O O O O Hf O Hf Hf O O O Hf O O O O O O Hf O O Hf O O O Hf O O O Hf O O O Hf O Hf O O O O O O O Hf Hf O Hf Hf O O O O Ge Ge O O O Tl Tl O O Ge O Ge Tl O O Tl O O", "tags": "000101010101000101100110101010011100000101101001111000110010110010111110122221212221221211212122211112212211221111111222222112211121212112212111111111111111111111", "positions_angstrom": [[4.192, 7.309, 6.134], [10.113, 2.678, 6.81], [5.676, 0.878, 5.012], [4.355, 4.5, 12.082], [7.445, 2.252, 6.517], [3.349, 7.283, 11.534], [2.158, 2.069, 6.288], [3.871, 8.756, 11.058], [2.629, 6.923, 5.906], [0.049, 3.769, 11.597], [1.363, 6.406, 8.234], [2.66, 5.173, 10.329], [7.486, 5.762, 8.468], [6.693, 7.176, 8.355], [5.198, 10.013, 5.831], [8.57, 0.263, 9.611], [8.448, 8.192, 6.267], [7.663, 5.675, 10.126], [7.456, 4.065, 16.868], [10.499, 6.681, 5.867], [5.989, 3.708, 5.144], [1.206, 1.413, 10.649], [1.133, 0.88, 12.92], [3.377, 1.341, 7.084], [9.328, 10.324, 12.656], [1.363, 6.176, 6.607], [10.402, 0.831, 11.688], [5.959, 2.256, 5.894], [4.467, 9.662, 12.258], [1.162, 3.162, 6.97], [6.44, 9.789, 6.852], [7.731, 5.809, 12.817], [1.49, 4.927, 9.277], [9.95, 10.432, 10.353], [8.837, 1.728, 7.114], [5.156, 6.067, 5.774], [8.263, 9.516, 8.67], [6.666, 4.734, 7.514], [5.213, 7.354, 8.972], [8.794, 5.054, 13.74], [4.788, 8.552, 5.228], [3.45, 1.544, 11.27], [4.826, 5.924, 9.592], [4.737, 2.256, 6.994], [7.464, 0.173, 10.812], [1.644, 3.34, 8.526], [6.424, 5.077, 5.92], [5.388, 0.168, 13.14], [5.695, 1.741, 12.76], [9.174, 6.094, 14.93], [1.544, 3.459, 12.164], [8.926, 6.031, 7.785], [8.643, 1.626, 8.722], [3.774, 10.405, 6.5], [2.235, 1.992, 12.324], [7.252, 6.574, 11.457], [4.245, 7.67, 7.731], [7.83, 5.786, 5.419], [5.061, 8.608, 9.968], [1.404, 4.589, 6.283], [7.92, 8.095, 11.589], [7.938, 9.683, 12.027], [8.938, 6.659, 6.274], [8.978, 0.225, 6.502], [5.368, 4.732, 18.373], [2.813, 1.052, 8.581], [0.14, 4.609, 10.204], [2.576, 0.738, 10.114], [2.669, 9.644, 10.414], [4.072, 5.804, 11.051], [5.671, 6.623, 11.755], [8.029, 9.513, 7.06], [5.64, 10.182, 18.469], [9.149, 1.841, 23.679], [3.901, 9.674, 22.578], [0.402, 8.236, 24.102], [5.65, 1.839, 23.68], [0.399, 3.627, 18.352], [9.149, 7.09, 23.678], [4.04, 9.872, 20.475], [2.151, 8.558, 22.286], [7.399, 9.677, 22.581], [2.15, 7.087, 23.675], [3.664, 6.972, 19.599], [0.397, 5.795, 24.045], [0.4, 4.424, 22.576], [7.445, 8.883, 18.191], [7.395, 5.797, 24.051], [2.298, 0.512, 20.067], [0.384, 7.706, 16.477], [7.401, 2.99, 24.105], [1.536, 1.816, 18.719], [5.65, 3.31, 22.29], [2.315, 9.559, 18.695], [7.401, 8.239, 24.106], [3.899, 8.236, 24.104], [7.398, 4.427, 22.579], [3.884, 4.566, 20.456], [5.336, 0.226, 16.403], [5.702, 0.91, 20.055], [7.452, 9.924, 20.301], [2.15, 3.307, 22.284], [3.898, 2.986, 24.104], [4.191, 8.682, 18.675], [7.395, 0.548, 24.054], [9.138, 0.588, 22.094], [0.842, 7.325, 19.263], [8.211, 3.641, 14.282], [0.402, 2.986, 24.103], [2.145, 0.583, 22.093], [1.977, 5.865, 19.928], [6.043, 7.634, 19.029], [7.19, 4.764, 20.303], [3.951, 3.348, 18.681], [2.318, 4.559, 18.321], [4.138, 9.002, 16.758], [0.376, 10.312, 20.424], [0.4, 9.674, 22.577], [9.149, 8.562, 22.29], [5.645, 0.587, 22.094], [0.397, 0.545, 24.046], [3.9, 4.425, 22.577], [2.146, 5.833, 22.092], [3.853, 1.894, 20.102], [5.766, 2.267, 18.466], [5.65, 7.088, 23.678], [5.644, 5.836, 22.092], [5.494, 5.916, 19.945], [5.44, 3.979, 14.574], [4.645, 10.543, 14.566], [3.9, 0.545, 24.049], [6.975, 9.551, 16.423], [5.651, 8.561, 22.29], [0.963, 2.818, 16.427], [9.138, 5.837, 22.093], [7.343, 3.473, 18.784], [9.034, 0.734, 19.992], [9.15, 3.312, 22.29], [2.15, 1.838, 23.677], [0.512, 8.892, 18.07], [3.9, 5.794, 24.048], [9.245, 9.918, 18.38], [8.421, 7.309, 17.541], [0.573, 4.398, 20.297], [6.888, 3.341, 15.41], [9.603, 6.501, 16.569], [9.699, 2.37, 11.69], [6.834, 9.895, 13.222], [3.613, 1.684, 17.051], [5.584, 7.133, 14.227], [2.269, 9.087, 14.545], [3.194, 2.434, 13.648], [1.125, 10.397, 16.554], [4.731, 3.172, 13.148], [7.398, 1.974, 20.328], [1.865, 1.415, 16.924], [9.079, 0.595, 15.156], [6.611, 1.67, 15.724], [9.255, 2.468, 18.782], [1.838, 4.555, 14.665], [10.051, 5.085, 17.434], [10.07, 4.764, 12.81]]}, "run_times": ["melt and quench of 2 cells with the learned potential PET-MAD, 64 runs (162 atoms): 2,270 to 5,699 s each on 4 vCPUs (AMD EPYC, Intel Xeon).", "r²SCAN relaxation, 128 runs (162 atoms): 89 to 699 s each on 16 vCPUs (AMD EPYC, Intel Xeon).", "HSE06 single point, 4 runs (162 atoms): 408 to 1,136 s each on 16 vCPUs (AMD EPYC, Intel Xeon)."]}